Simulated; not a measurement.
{"formula": "MgCdTe2", "space_group": "Pmc2_1", "property": "barrier to an atom's migration", "of": {"atom": "Te", "mechanism": "interstitial", "path": "the easiest that leads in all three directions"}, "method": {"name": "r²SCAN+rVV10 in a supercell, on paths from nudged elastic bands in the learned potential PET-MAD", "program": "The DFT code, with UPET 0.3.1 and ASE 3.30 for the paths", "known_error": "For insulators' own interstitials we have compared only four barriers with measurements, and plain r²SCAN was 0.2 to 0.4 eV too low for F in three fluorites, and 0.06 for Ag in AgBr."}, "notes": ["The barrier is the least energy, above the lowest form of one isolated interstitial, at which the hops that were found join into one network in three directions. The energy to make the interstitial, its binding to other defects, and zero-point motion are left out.", "The supercell has 48 atoms and repeats every 10.9 Å, with the crystal's lattice held. The supercell is neutral, but its interstitial may pass charge to the crystal's bands, and a real one may be charged.", "The potential's own figures, the hops' lengths, the neighbours at the saddle and the size corrections come from structures that the learned potential PET-MAD relaxed and DFT didn't. The potential was trained on r²SCAN.", "Each energy has its own size correction, for the strain between the defect and its periodic copies, which the potential finds in a cell of 288 atoms.", "For such a defect a potential can be much farther from DFT than for a simple ion in a salt.", "An element's sites are numbered in the order in which the structure lists them.", "The search follows a limited number of forms and hops, and can miss a lower path.", "Fixed settings of the search for hops, unless a run says otherwise: BFGS relaxes the defect's forms to 0.015 eV/Å or for 150 steps, whichever comes first. Each hop is first relaxed halfway along, in up to 5 of the roomiest ways past the atoms in between. Only hops that may bear on a barrier, and a few more, get a band, by one of those ways. Another way gets one only if its middle lies below that band's top, so a lower way can be missed. A band starts with 5 to 9 images between its ends, and has springs of 1 eV/Å² and the improved tangent. FIRE moves it to 0.3 eV/Å or for 25 steps, and then, with its top image climbing and looser limits for the others, to 0.04 eV/Å or for 80 steps. A band that passes a resting place is split there. A top image that hasn't settled is then moved on its own, by BFGS. A hop is given up if its ends relax to other places, if over 0.12 eV/Å is left on its top image, or if an atom jumps over 2.2 Å between images. In a larger cell BFGS relaxes each form and saddle to 0.01 eV/Å or for 110 steps, with a saddle kept from moving along its unstable mode, or along its band if none is found. It counts as lost there if its fastest atom's distance to one of its 4 nearest neighbours changes by over 0.3 Å. Any band still running 120 minutes into the search is stopped, and so is any relaxation at 180 minutes.", "Fixed settings of the denser bands in PET-MAD: up to 12 hops that still have no saddle, and may decide the easiest path or the barrier that was asked for, get such bands from two starts, and keep the lower. Those have 7 to 35 images between their ends, whatever number the run has set, and springs of 5 eV/Å². FIRE moves them whole for up to 250 steps, and only then do their top images climb, by BFGS. They are given up 220 minutes into the search, and in this potential the search's other two limits on time are 180 minutes longer than usual.", "Fixed settings of DFT's correction of a hop: it takes up to 10 quasi-Newton steps, which start from the potential's force constants and move no atom over 0.2 Å. They end once the next is predicted to change the energy by under 0.02 eV, or 0.06 after the last that is allowed, and that change is added. A saddle whose first forces reach 0.15 eV/Å (rms) is also tested by a step off it, if any step is left.", "The values leave out spin–orbit coupling.", "The remaining notes are on the crystal's structure and ground state.", "The gap in r²SCAN+rVV10 is typically 20 to 30% too narrow, by our tests.", "With spin–orbit coupling a gap in r²SCAN+rVV10 is usually too narrow, so it needn't be nearer the real one than the gap without."], "caution": "Some of these results are doubtful; see the notes after them.", "values": {"barrier_in_all_three_directions_eV": 0.52, "hops_calculated_in_DFT": [{"between": "form B and form C", "atoms_move_by_Å": [1.85, 1.55, 1.49], "saddle_above_the_lowest_form_eV": 0.38}, {"between": "form A and form B", "length_Å": 2.28, "direction": "along ⟨110⟩", "saddle_above_the_lowest_form_eV": 0.42}, {"between": "form C and form D", "length_Å": 2.04, "saddle_above_the_lowest_form_eV": 0.49}, {"between": "form D and form D", "atoms_move_by_Å": [3.49, 1.47, 1.36], "saddle_above_the_lowest_form_eV": 0.49}, {"between": "form B and form D", "atoms_move_in_step": false, "atoms_move_by_Å": [3.7, 1.48, 1.47], "saddle_above_the_lowest_form_eV": 0.52}, {"between": "form B and form C", "atoms_move_by_Å": [1.7, 1.55, 1.48], "saddle_above_the_lowest_form_eV": 0.52}, {"between": "form A and form D", "atoms_move_in_step": false, "atoms_move_by_Å": [3.42, 1.49, 1.47], "saddle_above_the_lowest_form_eV": 0.52}, {"between": "form A and form B", "atoms_move_by_Å": [3.95, 1.49, 1.48], "saddle_above_the_lowest_form_eV": 0.59}], "energy_above_the_lowest_form_eV": {"form A": 0.0, "form B": 0.12, "form C": 0.13}, "neighbours_of_the_atom_that_moves_farthest": {"at_the_limiting_saddle": "1 Mg at 2.62 Å, 2 more Mg at 3.27 to 3.30 Å and 2 Cd at 3.55 to 3.78 Å", "nearest_other_atom_there": "Te at 2.95 Å", "nearest_Mg_there_had_they_not_moved": "2.08 Å"}, "size_correction_in_the_barrier_eV": 0.06, "by_the_learned_potential_alone": {"barrier_in_all_three_directions_eV": 0.58, "energies_along_the_limiting_hop_without_size_correction_eV": [0.0, 0.05, 0.35, 0.52, 0.28, 0.07, 0.03], "limiting_hop_bows_by_Å": 0.1}}, "structure": {"cell": {"a": 4.588, "b": 7.908, "c": 7.498}, "sites": [["Mg", "2a", 0, 0.1665, 0], ["Cd", "2b", 0.5, 0.3332, 0.4986], ["Te", "2a", 0, 0.1639, 0.6283], ["Te", "2b", 0.5, 0.3293, 0.1211]], "relaxed_in": "r²SCAN+rVV10", "starting_structure": "a calculated one from the Alexandria database"}, "ground_state": {"method": "r²SCAN+rVV10", "program": "dft", "energy_above_hull_meV_per_atom": 4, "magnetic_order": "none"}, "notes_on_the_results": {"notes": ["As the potential relaxes it, without DFT, the interstitial can rest in several forms. Form A is a pair of Te atoms 2.79 Å apart, in place of one on a site of Te1. Form B, which is 0.08 eV higher, is a pair of Te atoms 2.80 Å apart, in place of one on a site of Te1. Form C, which is 0.09 eV higher, is a pair of Te atoms 2.80 Å apart, in place of one on a site of Te2. Form D, which is 0.28 eV higher, is a pair of Te atoms 2.77 Å apart, in place of one on a site of Te2.", "For the lowest interstitial, the limiting saddle, the other forms and the other saddles, DFT's energy is that of a structure which the potential relaxed and DFT didn't, since DFT's forces on it were already small.", "The interstitial and the saddle were both started with a spin, and ended with none.", "On the potential's interstitial and saddle, r²SCAN+rVV10 found forces of 0.04 eV/Å (rms), for which the change from relaxing, under 0.02 eV, was only estimated.", "Of 40 candidate hops, the potential has a finished band for 29. The search dropped 10 of the 40 beforehand, for lying over about 5 eV halfway or for sliding to another resting place. With no correction for the cell's size, it has the limiting hop's top at 0.52 eV. The lowest hops that this calculation left to the potential are one from form B to form B, of 2.21 Å along a, with its top at 0.35 eV; one from form A to form A, in which 3 atoms move together, by 1.79, 1.50 and 1.49 Å, at 0.37 eV; one from form C to form C, of 2.24 Å along a, at 0.46 eV. Those with no finished band include one from form B to form C, in which 3 atoms move, by 3.94, 1.55 and 1.48 Å, whose roughly relaxed middle lies at 0.75 eV.", "The easiest path, which crosses the crystal along a, takes 0.27 eV, by a calculation that rests partly on structures which only the potential relaxed.", "In the supercell the potential has 0.37 eV for the saddle that limits its own easiest path, and on the same structures, with no atom moved, a second potential, PET-OMat, has 0.27 eV."]}, "run_times": {"this_property": ["The learned potential PET-MAD, relaxations and nudged elastic bands for an interstitial's hops, then single points of the smaller cell in PET-OMat (49 atoms, at least 29 paths, minima and saddles relaxed again with 289 atoms): 63 min on 16 vCPUs (AMD EPYC).", "The learned potential PET-MAD, finite-difference Hessian to precondition DFT's steps, 11 runs (49 atoms): 43 to 56 s each on 4 vCPUs (AMD EPYC), summing to 8.8 min.", "r²SCAN+rVV10 single point, 11 runs (49 atoms, 1 k-point, spin-polarised): 20 to 29 s each on 16 vCPUs (AMD EPYC), summing to 4.3 min.", "Together these used 19 vCPU-hours."]}}